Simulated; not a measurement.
{"formula": "TiPdCuZn", "space_group": "F-43m", "property": "optical response and colour of a metal", "method": {"name": "r²SCAN", "program": "dft", "known_error": "In our tests on 21 metals, its reflectance near 633 nm missed the measured one by 4 percentage points in the median, but by 19 to 28 in copper, TiN and AuAl₂, and in an earlier test by 38 in VN."}, "notes": ["The spectrum is that of independent particles, without local fields or spin–orbit coupling. The free electrons' damping isn't calculated, but taken as 0.1 eV. The transitions between bands are smeared by 0.1 eV, and their lifetimes, which would smooth peaks and dips, are left out.", "A reflectance is a flat surface's at normal incidence, and the colour is that of its mirror reflection in daylight. They and ε are means over polarisations. The film is free-standing and has that mean ε, and the sunlight is AM1.5G. The sphere is far smaller than the wavelength, and a value for a range is a mean over photon energy. The dip is the lowest clear local minimum from 390 to 750 nm, and its place is only rough.", "r²SCAN puts the filled d bands of Cu too high, so any transitions from them begin too low, in a true metal by some tenths of an eV.", "The lowest plasmon is taken as the first energy at which ε₁ rises through zero with an ε₂ under 2, or under 5 if that zero is sharp. The strongest peak of energy loss can lie far higher. Over 8 eV ε₁ often grazes zero, so the plasmon can be many eV wide, and another zero could have counted. Its energy hasn't been tested against measurement."], "values": {"unscreened_plasma_energy_of_free_electrons_eV": 4.12, "lowest_plasmon_eV": 13.39, "interband_onset_eV": null, "reflectance_percent": {"450 nm": 36, "550 nm": 44, "633 nm": 50, "650 nm": 51}, "permittivity_at_633_nm": {"ε1": -0.31, "ε2": 15}, "dip_in_reflectance": {"wavelength_nm": 440, "reflectance_percent": 36}, "interband_ε2": {"0.5 eV": 51, "0.75 eV": 55, "1 eV": 29, "1.25 eV": 18, "1.5 eV": 20, "2 eV": 15, "3 eV": 15, "5 eV": 7.5}, "plasmonic_quality_−ε1/ε2_at_633_nm": 0.02, "colour_CIELAB": {"L*": 73, "a*": 1, "b*": 6, "C*": 6}, "sunlight_absorbed_by_an_opaque_piece_percent": 45, "daylight_through_a_10_nm_film_percent": 31, "absorption_of_a_small_sphere_in_water_um2_per_um3": {"400 to 700 nm": 15, "700 to 1350 nm": 6.3}, "mean_interband_ε2_from_800_to_2500_nm": 34}, "structure": {"cell": {"a": 6.075}, "sites": [["Ti", "4a", 0, 0, 0], ["Pd", "4c", 0.25, 0.25, 0.25], ["Cu", "4d", 0.75, 0.75, 0.75], ["Zn", "4b", 0.5, 0.5, 0.5]], "relaxed_in": "r²SCAN", "starting_structure": "a calculated one from the Open Quantum Materials Database"}, "ground_state": {"method": "r²SCAN", "program": "dft", "energy_above_hull_meV_per_atom": 43, "magnetic_order": "none"}, "notes_on_the_results": {"notes": ["The mean ε₁ first rises through zero at 1.39 eV, but with an ε₂ of 20 that is too damped to count as a plasmon. The lowest zero that is sharp, or has little loss, is the plasmon at 13.39 eV.", "Up to 8 eV, the mean ε₂ of the transitions between bands has local peaks of 20 at 3.3 eV and 17 at 4.2 eV. It is already over 1 at 0.3 eV, the lowest energy that is looked at, so no onset is given. A clear window, in which it stays under 1 just above the plasmon, is looked for only where the plasmon lies under 5 eV.", "Between 0.5 and 5 eV, a small sphere of it in water absorbs with its most prominent peak at 2.68 eV, where its cross-section for each volume is 22 μm² per μm³ and ε is 1.2 + 11i. By 5 eV that cross-section has risen further, to 72. The sphere's plasmon needs ε₁ near −3.5 and a small ε₂."]}, "run_times": {"this_property": ["r²SCAN single point with independent-particle optics (4 atoms, 1,024 k-points, 61 bands, k·p interpolation between the k-points): 28 s on 4 vCPUs (AMD EPYC)."]}}